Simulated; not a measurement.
{"formula": "ZrSeS", "space_group": "P3m1", "property": "relaxed structure and ground state", "method": {"name": "optB86b-vdW", "program": "VASP 6.6.1", "in_general": "The crystal is relaxed with density functional theory in VASP, a plane-wave PAW code, using optB86b-vdW, a nonlocal van der Waals functional, with spin. DFT starts from a learned potential's guess (PET-MAD or PET-OMat) where that lies near the starting structure, and from the starting structure too where the guess goes far. A few collinear magnetic orders are tried wherever a moment survives, and the relaxation keeps the starting symmetry unless such an order lowers it. All this is at 0 K, for perfectly ordered crystals, without zero-point energy, spin–orbit coupling or a Hubbard U. VASP gives the energies, forces and stresses, and our own optimiser moves the atoms and the cell, with the stress corrected for the finite cutoff.", "caveats": ["Real crystals have S and Se mixed at random. This is an ordered model, with S on one side of each layer and Se on the other."]}, "values": {"volume_Å3_per_atom": 23.82, "density_g_per_cm3": 4.7, "formation_energy_eV_per_atom": -1.505, "band_gap_eV": 0.48, "least_direct_gap_eV": 1.2, "magnetic_order": "none"}, "structure": {"cell": {"a": 3.709, "c": 5.999}, "sites": [["Zr", "1a", 0, 0, 0], ["Se", "1b", "1/3", "2/3", 0.2744], ["S", "1c", "2/3", "1/3", 0.7661]], "relaxed_in": "optB86b-vdW", "starting_structure": "a calculated one from the Materials Project", "before_relaxation": {"space_group": "P3m1", "cell": {"a": 3.75, "c": 6.235}, "sites": [["Zr", "1a", 0, 0, 0], ["Se", "1b", "1/3", "2/3", 0.2591], ["S", "1c", "2/3", "1/3", 0.7784]]}}, "notes_on_the_results": {"notes": ["Relaxed ZrSeS: space group P3m1, 3 atoms in the primitive cell, 23.82 Å³ per atom, 4.70 g/cm³", "Neighbours: Zr has 3 S at 2.56 Å and 3 Se at 2.70 Å [ZrS₃Se₃ octahedron, angles 87 to 93°]. Se has 3 Zr at 2.70 Å. S has 3 Zr at 2.56 Å. The shortest Zr–Zr distance is 3.71 Å.", "The strongest bonds, judged by their lengths, form layers, and the shortest contact between those is Se–S at 3.65 Å.", "Formation energy: −1.505 eV per atom, from hcp Zr (space group P6_3/mmc), trigonal Se (space group P3_121) and orthorhombic S₈ (space group Fddd).", "Magnetism: no moments survive from a start with parallel spins.", "Band gap (optB86b-vdW): 0.48 eV, indirect, from Γ to L. The least direct gap is 1.20 eV, at Γ."]}, "run_times": {"this_calculation": ["VASP, optB86b-vdW single point, 2 runs (3 atoms): 13 s (75 k-points, spin-polarised, light settings) and 26 s (384 k-points) on 16 vCPUs.", "The learned potential PET-OMat, finite-difference Hessian to precondition DFT's relaxation, 2 runs (3 atoms): 8 s each on 4 vCPUs (AMD EPYC).", "VASP, optB86b-vdW relaxation, 2 runs (3 atoms): 48 s (320 k-points, 3 steps) and 76 s (144 k-points, 6 steps) on 16 vCPUs (Intel Xeon).", "VASP, optB86b-vdW single point with band energies (3 atoms, 320 k-points, bands at 219 k-points): 37 s on 16 vCPUs (Intel Xeon).", "Together these used 54 vCPU-minutes."]}}